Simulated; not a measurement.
{"material": "PdCoO₂ on β-Ga₂O₃(100)", "family": "contacts to zinc oxide and gallium oxide", "design": {"semiconductor": "beta-Ga2O3", "face": "(100)", "contact": "PdCoO2"}, "name": "PdCoO₂ on β-Ga₂O₃(100)", "semiconductor": "beta-Ga2O3", "semiconductor_face": "(100)", "contact": "PdCoO2", "contact_structure": "delafossite", "contact_space_group": "R-3m", "spin": "none, so any magnetic order is left out", "terminating_element": null, "segregated_element": null, "method": "Periodic cells of alternating semiconductor and contact, each with two interfaces and its own orientation of the contact, which takes the strain. The learned potential PET-MAD chose each cell's endings and arrangement. The DFT code then relaxed all but the semiconductor's middle in r²SCAN (PAW, 480 eV). A barrier joins r²SCAN's Fermi level to the bulk's HSE06 band edges through the electrostatic potential in that middle. It and the interface energy are means of the cell's two interfaces. The interface energy is against the bulk semiconductor and the strained contact, whose strain energy is the learned potential's, at the chemical potentials given, which are in the middle of any range that is left free, and against the pure element for any added atoms. That with no reservoir has each cell at the potentials that favour it least, of those that the two crystals allow. A relaxation has settled once its forces are under 0.12 eV/Å and the next step promises under 0.03 eV, or once they are under 0.35 eV/Å and two steps have gained under 0.03 eV.", "check_against_measurements": {"summary": "This method failed its comparison with measurements on such contacts. Against published electron barriers of 28 contacts on ZnO and β-Ga₂O₃, it was 0.57 eV off (root mean square), and 0.28 eV too low on average. The difference between two contacts was 0.75 eV off, which is worse than the 0.25 eV of predicting none, as it makes barriers vary with the metal far more than measured ones do. Compounds and interface energies are unchecked. That comparison came before the search was made to favour stoichiometric faces, and a rerun of most of its cases was still worse than predicting none. The calculated gaps of ZnO and β-Ga₂O₃ are only 2.50 and 4.19 eV, against a measured 3.35 (as quoted in Allen's thesis, University of Canterbury, 2008) and 4.88 (as quoted by Mock et al., Physical Review B 96, 245205, 2017), so hole barriers are probably too low. So these values are this method's, and aren't known to be a real contact's.", "properties": {}}, "notes": ["with one cell, the barrier is that of the arrangement found, and another search could give a different one", "every interface is clean and at 0 K; the search lets the outer 3 to 4 Å of each crystal mix, which for a reactive metal can take up most or all of the contact, as that may be only 11 Å thick", "the search is short and can miss the lowest arrangement, and the barriers have no image lowering or band bending", "the k-mesh is shifted to leave out the zone's centre, so states at a band's very edge aren't sampled; a negative barrier means that the Fermi level lies in the band, and its size is rough"], "caution": "Some of these results are doubtful; see the notes after them.", "electron_barrier_eV": 3.1, "hole_barrier_eV": 1.09, "hse06_band_gap_eV": 4.19, "interface_energy_J_per_m2": 0.47, "interface_energy_with_no_reservoir_J_per_m2": 2.21, "values_are": "means over the cells", "cells_without_a_result": 0, "barrier_standard_error_eV": 0.27, "barrier_standard_error_is": "from the 0.27 eV by which such a contact's cells usually scatter", "chemical_potentials_against_the_elements_eV": {"Ga": -4.14, "O": -0.72, "Pd": -1.44, "Co": -1.44}, "cells": [{"contact_face": "(0001)", "contact_strains_percent": [2.8, -6.9], "area_angstrom2": 52.9, "formula": "Co24Ga48O120Pd16", "electron_barrier_eV": 3.1, "hole_barrier_eV": 1.09, "interface_energy_J_per_m2": 0.47, "k_mesh": [6, 4, 1], "largest_force_eV_per_angstrom": 0.05, "relaxation_settled": true, "thickest_mixed_layer_angstrom": 0.0, "contact_atoms": 88, "contact_atoms_over_3.6_angstrom_from_the_semiconductors": 72, "structure_from_the_learned_potential": {"lattice_angstrom": [[0.0, 5.808, 0.0], [-9.115, 0.0, 0.0], [3.966, 2.844, 41.169]], "species": ["O", "O", "O", "O", "O", "O", "O", "O", "Co", "Co", "Co", "Co", "Co", "Co", "Co", "Co", "O", "O", "O", "O", "O", "O", "O", "O", "Ga", "O", "O", "O", "O", "O", "O", "Ga", "Ga", "Ga", "Ga", "Ga", "O", "O", "O", "O", "O", "O", "Ga", "Ga", "Ga", "Ga", "Ga", "Ga", "O", "O", "O", "O", "O", "O", "O", "O", "O", "O", "O", "O", "Ga", "Ga", "Ga", "Ga", "Ga", "Ga", "O", "O", "O", "O", "O", "O", "Ga", "Ga", "Ga", "Ga", "Ga", "Ga", "O", "O", "O", "O", "O", "O", "O", "O", "O", "O", "O", "O", "Ga", "Ga", "Ga", "Ga", "Ga", "Ga", "O", "O", "O", "O", "O", "O", "Ga", "Ga", "Ga", "Ga", "Ga", "Ga", "O", "O", "O", "O", "O", "O", "O", "O", "O", "O", "O", "O", "Ga", "Ga", "Ga", "Ga", "Ga", "Ga", "O", "O", "O", "O", "O", "O", "Ga", "Ga", "Ga", "Ga", "Ga", "O", "O", "O", "O", "O", "O", "Ga", "O", "O", "O", "O", "O", "O", "O", "O", "Co", "Co", "Co", "Co", "Co", "Co", "Co", "Co", "O", "O", "O", "O", "O", "O", "O", "O", "Pd", "Pd", "Pd", "Pd", "Pd", "Pd", "Pd", "Pd", "O", "O", "O", "O", "O", "O", "O", "O", "Co", "Co", "Co", "Co", "Co", "Co", "Co", "Co", "O", "O", "O", "O", "O", "O", "O", "O", "Pd", "Pd", "Pd", "Pd", "Pd", "Pd", "Pd", "Pd"], "cartesian_positions_angstrom": [[-5.395, 4.404, -15.645], [-5.395, 1.497, -15.646], [-3.109, 0.047, -15.644], [-3.108, 2.951, -15.645], [-0.831, 1.498, -15.626], [-0.831, 4.404, -15.626], [-7.682, 2.951, -15.623], [-7.678, 0.047, -15.622], [-6.102, 2.951, -14.629], [-3.825, 4.404, -14.633], [-3.826, 1.498, -14.633], [-6.101, 0.047, -14.622], [-1.545, 0.047, -14.612], [-1.543, 2.951, -14.616], [-8.384, 4.405, -14.599], [-8.384, 1.497, -14.598], [-2.277, 1.503, -13.713], [-4.542, 0.047, -13.717], [-4.54, 2.952, -13.714], [-6.814, 1.5, -13.71], [-2.276, 4.4, -13.712], [-6.814, 4.402, -13.709], [-9.106, 0.048, -13.683], [-9.107, 2.952, -13.654], [-9.114, 2.946, -10.748], [-7.592, 1.7, -10.927], [-1.519, 1.701, -10.924], [-4.557, 1.699, -10.927], [-7.593, 4.198, -10.904], [-1.52, 4.198, -10.901], [-4.558, 4.2, -10.904], [-6.075, 2.947, -10.707], [-3.041, 2.947, -10.706], [-7.595, 0.051, -10.082], [-1.516, 0.051, -10.08], [-4.556, 0.051, -10.076], [-9.112, 0.062, -9.01], [-6.076, 0.062, -9.009], [-3.036, 0.062, -9.009], [-9.115, 2.919, -8.814], [-6.075, 2.919, -8.796], [-3.039, 2.919, -8.795], [-7.601, 2.951, -7.8], [-1.513, 2.951, -7.798], [-4.557, 2.951, -7.787], [0.0, 5.762, -7.069], [-6.078, 5.762, -7.069], [-3.037, 5.762, -7.069], [-7.596, 4.561, -6.928], [-1.518, 4.562, -6.928], [-4.557, 4.564, -6.926], [-7.597, 1.348, -6.852], [-1.518, 1.347, -6.852], [-4.558, 1.346, -6.849], [-3.036, 0.162, -5.03], [0.0, 0.163, -5.029], [-6.077, 0.163, -5.03], [-3.038, 2.77, -4.931], [0.0, 2.77, -4.931], [-6.076, 2.77, -4.931], [-1.519, 1.561, -4.864], [-7.596, 1.561, -4.864], [-4.557, 1.561, -4.864], [-3.038, 4.38, -4.054], [0.0, 4.38, -4.054], [-6.076, 4.38, -4.054], [-1.519, 4.423, -3.02], [-7.596, 4.423, -3.02], [-4.557, 4.423, -3.02], [-1.519, 1.426, -2.931], [-7.596, 1.426, -2.931], [-4.557, 1.426, -2.931], [0.0, 1.469, -1.897], [-6.076, 1.469, -1.897], [-3.038, 1.469, -1.897], [-1.519, 4.288, -1.087], [-7.596, 4.288, -1.087], [-4.557, 4.288, -1.087], [0.0, 3.079, -1.02], [-6.076, 3.079, -1.02], [-3.038, 3.079, -1.02], [0.0, 5.69, -0.913], [-6.076, 5.69, -0.913], [-3.038, 5.69, -0.913], [-1.519, 4.504, 0.913], [-7.596, 4.504, 0.913], [-4.557, 4.504, 0.913], [-1.519, 1.308, 1.02], [-7.596, 1.308, 1.02], [-4.557, 1.308, 1.02], [0.0, 0.099, 1.087], [-6.076, 0.099, 1.087], [-3.038, 0.099, 1.087], [-1.519, 2.918, 1.897], [-7.596, 2.918, 1.897], [-4.557, 2.918, 1.897], [0.0, 2.961, 2.931], [-6.076, 2.961, 2.931], [-3.038, 2.961, 2.931], [0.0, 5.772, 3.02], [-6.076, 5.772, 3.02], [-3.038, 5.772, 3.02], [-7.596, 0.006, 4.054], [-4.557, 0.006, 4.054], [-1.519, 0.006, 4.054], [0.0, 2.826, 4.864], [-6.076, 2.826, 4.864], [-3.038, 2.826, 4.864], [-7.596, 1.616, 4.931], [-4.557, 1.616, 4.931], [-1.519, 1.616, 4.931], [-7.596, 4.224, 5.031], [-4.56, 4.224, 5.032], [-1.518, 4.224, 5.032], [-3.037, 3.041, 6.85], [-9.113, 3.04, 6.852], [-6.077, 3.04, 6.852], [-3.038, 5.631, 6.927], [-9.114, 5.634, 6.93], [-6.079, 5.633, 6.93], [-4.56, 4.434, 7.069], [-1.519, 4.434, 7.07], [-7.598, 4.433, 7.069], [-3.036, 1.437, 7.787], [-9.107, 1.437, 7.8], [-6.08, 1.437, 7.799], [-1.519, 1.468, 8.797], [-4.554, 1.468, 8.795], [-7.593, 1.468, 8.814], [-4.558, 4.326, 9.009], [-1.518, 4.326, 9.01], [-7.598, 4.325, 9.01], [-3.038, 4.336, 10.078], [-6.079, 4.336, 10.079], [-9.114, 4.336, 10.084], [-1.521, 1.44, 10.709], [-4.555, 1.44, 10.707], [-3.036, 0.187, 10.907], [-0.001, 0.187, 10.908], [-6.074, 0.188, 10.902], [-3.039, 2.688, 10.929], [-0.004, 2.687, 10.93], [-6.076, 2.686, 10.924], [-7.597, 1.439, 10.751], [-7.635, 1.44, 13.634], [-7.637, 4.344, 13.662], [-0.814, 5.798, 13.688], [-5.351, 5.8, 13.696], [-0.813, 2.891, 13.689], [-5.352, 2.888, 13.696], [-3.088, 4.344, 13.696], [-3.089, 1.44, 13.694], [-8.361, 2.894, 14.577], [-8.361, 5.794, 14.577], [-6.086, 1.44, 14.596], [-6.085, 4.344, 14.591], [-1.528, 4.344, 14.6], [-3.803, 5.794, 14.612], [-3.803, 2.894, 14.611], [-1.527, 1.44, 14.608], [-9.064, 4.346, 15.6], [-9.061, 1.442, 15.601], [-6.797, 5.796, 15.603], [-6.797, 2.895, 15.604], [-4.519, 1.442, 15.623], [-4.519, 4.346, 15.622], [-2.232, 5.795, 15.624], [-2.232, 2.896, 15.624], [-6.81, 5.796, 17.581], [-6.81, 2.894, 17.581], [-4.532, 4.345, 17.594], [-2.251, 5.796, 17.594], [-4.533, 1.441, 17.595], [-2.251, 2.894, 17.595], [-9.085, 4.345, 17.578], [-9.084, 1.441, 17.579], [-6.82, 5.796, 19.586], [-6.819, 2.892, 19.586], [-4.545, 4.344, 19.596], [-2.268, 5.796, 19.594], [-4.545, 1.44, 19.597], [-2.268, 2.891, 19.594], [0.014, 4.344, 19.582], [0.014, 1.44, 19.583], [-7.529, 1.44, 20.569], [-7.529, 4.344, 20.568], [-5.252, 5.796, 20.579], [-2.974, 1.44, 20.579], [-5.252, 2.892, 20.579], [-2.974, 4.344, 20.579], [-0.693, 5.796, 20.569], [-0.693, 2.892, 20.569], [-8.235, 2.894, 21.551], [-8.235, 5.797, 21.55], [-5.961, 1.441, 21.561], [-3.68, 2.894, 21.564], [-5.961, 4.345, 21.561], [-3.68, 5.797, 21.564], [-1.398, 1.441, 21.553], [-1.398, 4.346, 21.553], [-5.967, 4.343, 23.565], [-5.967, 1.44, 23.565], [-3.692, 2.891, 23.568], [-1.411, 4.342, 23.552], [-3.693, 5.795, 23.568], [-1.41, 1.44, 23.552], [-8.244, 2.891, 23.552], [-8.244, 5.795, 23.551]]}, "structure_relaxed_in_r2scan": {"lattice_angstrom": [[0.0, 5.808, 0.0], [-9.115, 0.0, 0.0], [3.939, 2.845, 41.174]], "species": ["O", "O", "O", "O", "O", "O", "O", "O", "Co", "Co", "Co", "Co", "Co", "Co", "Co", "Co", "O", "O", "O", "O", "O", "O", "O", "O", "Ga", "O", "O", "O", "O", "O", "O", "Ga", "Ga", "Ga", "Ga", "Ga", "O", "O", "O", "O", "O", "O", "Ga", "Ga", "Ga", "Ga", "Ga", "Ga", "O", "O", "O", "O", "O", "O", "O", "O", "O", "O", "O", "O", "Ga", "Ga", "Ga", "Ga", "Ga", "Ga", "O", "O", "O", "O", "O", "O", "Ga", "Ga", "Ga", "Ga", "Ga", "Ga", "O", "O", "O", "O", "O", "O", "O", "O", "O", "O", "O", "O", "Ga", "Ga", "Ga", "Ga", "Ga", "Ga", "O", "O", "O", "O", "O", "O", "Ga", "Ga", "Ga", "Ga", "Ga", "Ga", "O", "O", "O", "O", "O", "O", "O", "O", "O", "O", "O", "O", "Ga", "Ga", "Ga", "Ga", "Ga", "Ga", "O", "O", "O", "O", "O", "O", "Ga", "Ga", "Ga", "Ga", "Ga", "O", "O", "O", "O", "O", "O", "Ga", "O", "O", "O", "O", "O", "O", "O", "O", "Co", "Co", "Co", "Co", "Co", "Co", "Co", "Co", "O", "O", "O", "O", "O", "O", "O", "O", "Pd", "Pd", "Pd", "Pd", "Pd", "Pd", "Pd", "Pd", "O", "O", "O", "O", "O", "O", "O", "O", "Co", "Co", "Co", "Co", "Co", "Co", "Co", "Co", "O", "O", "O", "O", "O", "O", "O", "O", "Pd", "Pd", "Pd", "Pd", "Pd", "Pd", "Pd", "Pd"], "cartesian_positions_angstrom": [[-5.394, 4.405, -15.619], [-5.393, 1.5, -15.619], [-3.109, 0.048, -15.611], [-3.108, 2.952, -15.609], [-0.828, 1.5, -15.598], [-0.828, 4.404, -15.597], [-7.685, 2.952, -15.594], [-7.68, 0.048, -15.593], [-6.102, 2.952, -14.607], [-3.828, 4.405, -14.601], [-3.828, 1.499, -14.601], [-6.1, 0.048, -14.597], [-1.544, 0.048, -14.585], [-1.539, 2.952, -14.588], [-8.386, 4.405, -14.572], [-8.387, 1.499, -14.572], [-2.279, 1.503, -13.698], [-4.544, 0.048, -13.691], [-4.546, 2.952, -13.69], [-6.818, 1.501, -13.697], [-2.278, 4.401, -13.696], [-6.818, 4.404, -13.696], [-9.107, 0.048, -13.657], [-9.106, 2.952, -13.623], [-9.115, 2.944, -10.754], [-7.593, 1.691, -10.952], [-1.521, 1.691, -10.952], [-4.558, 1.692, -10.955], [-7.594, 4.201, -10.931], [-1.521, 4.201, -10.931], [-4.558, 4.202, -10.935], [-6.073, 2.944, -10.713], [-3.042, 2.945, -10.714], [-7.596, 0.047, -10.077], [-1.518, 0.047, -10.077], [-4.557, 0.048, -10.081], [-9.114, 0.061, -9.016], [-6.076, 0.06, -9.017], [-3.039, 0.06, -9.017], [-9.115, 2.92, -8.835], [-6.075, 2.919, -8.815], [-3.04, 2.919, -8.815], [-7.602, 2.951, -7.807], [-1.513, 2.951, -7.808], [-4.557, 2.952, -7.793], [0.0, 5.767, -7.06], [-6.078, 5.766, -7.061], [-3.037, 5.766, -7.061], [-7.597, 4.566, -6.954], [-1.518, 4.566, -6.954], [-4.557, 4.569, -6.948], [-7.597, 1.347, -6.868], [-1.518, 1.347, -6.868], [-4.557, 1.345, -6.865], [-3.037, 0.164, -5.037], [0.0, 0.164, -5.037], [-6.078, 0.164, -5.037], [-3.038, 2.77, -4.931], [0.0, 2.77, -4.931], [-6.076, 2.77, -4.931], [-1.519, 1.561, -4.864], [-7.596, 1.561, -4.864], [-4.557, 1.561, -4.864], [-3.038, 4.38, -4.054], [0.0, 4.38, -4.054], [-6.076, 4.38, -4.054], [-1.519, 4.423, -3.02], [-7.596, 4.423, -3.02], [-4.557, 4.423, -3.02], [-1.519, 1.426, -2.931], [-7.596, 1.426, -2.931], [-4.557, 1.426, -2.931], [0.0, 1.469, -1.897], [-6.076, 1.469, -1.897], [-3.038, 1.469, -1.897], [-1.519, 4.288, -1.087], [-7.596, 4.288, -1.087], [-4.557, 4.288, -1.087], [0.0, 3.079, -1.02], [-6.076, 3.079, -1.02], [-3.038, 3.079, -1.02], [0.0, 5.69, -0.913], [-6.076, 5.69, -0.913], [-3.038, 5.69, -0.913], [-1.519, 4.504, 0.913], [-7.596, 4.504, 0.913], [-4.557, 4.504, 0.913], [-1.519, 1.308, 1.02], [-7.596, 1.308, 1.02], [-4.557, 1.308, 1.02], [0.0, 0.099, 1.087], [-6.076, 0.099, 1.087], [-3.038, 0.099, 1.087], [-1.519, 2.918, 1.897], [-7.596, 2.918, 1.897], [-4.557, 2.918, 1.897], [0.0, 2.961, 2.931], [-6.076, 2.961, 2.931], [-3.038, 2.961, 2.931], [0.0, 5.772, 3.02], [-6.076, 5.772, 3.02], [-3.038, 5.772, 3.02], [-7.596, 0.006, 4.054], [-4.557, 0.006, 4.054], [-1.519, 0.006, 4.054], [0.0, 2.826, 4.864], [-6.076, 2.826, 4.864], [-3.038, 2.826, 4.864], [-7.596, 1.616, 4.931], [-4.557, 1.616, 4.931], [-1.519, 1.616, 4.931], [-7.596, 4.222, 5.036], [-4.559, 4.222, 5.037], [-1.518, 4.222, 5.037], [-3.037, 3.043, 6.864], [-9.112, 3.041, 6.868], [-6.077, 3.041, 6.868], [-3.037, 5.627, 6.948], [-9.112, 5.63, 6.954], [-6.077, 5.63, 6.954], [-4.558, 4.43, 7.06], [-1.517, 4.43, 7.06], [-7.595, 4.429, 7.059], [-3.037, 1.436, 7.792], [-9.107, 1.437, 7.807], [-6.082, 1.437, 7.807], [-1.52, 1.469, 8.814], [-4.554, 1.469, 8.814], [-7.595, 1.469, 8.836], [-4.556, 4.327, 9.016], [-1.518, 4.327, 9.016], [-7.595, 4.326, 9.015], [-3.037, 4.34, 10.079], [-6.076, 4.34, 10.075], [-9.113, 4.34, 10.076], [-1.522, 1.443, 10.711], [-4.552, 1.443, 10.712], [-3.037, 0.185, 10.933], [-0.002, 0.186, 10.93], [-6.073, 0.186, 10.93], [-3.037, 2.697, 10.953], [-0.001, 2.696, 10.95], [-6.073, 2.696, 10.95], [-7.594, 1.443, 10.756], [-7.63, 1.441, 13.6], [-7.629, 4.345, 13.635], [-0.804, 5.798, 13.676], [-5.343, 5.8, 13.678], [-0.804, 2.892, 13.677], [-5.342, 2.89, 13.68], [-3.077, 4.345, 13.671], [-3.075, 1.441, 13.671], [-8.349, 2.894, 14.551], [-8.349, 5.796, 14.55], [-6.082, 1.441, 14.568], [-6.078, 4.345, 14.564], [-1.521, 4.345, 14.576], [-3.794, 5.796, 14.582], [-3.793, 2.895, 14.582], [-1.519, 1.441, 14.588], [-9.056, 4.345, 15.572], [-9.05, 1.441, 15.572], [-6.793, 5.797, 15.577], [-6.793, 2.893, 15.577], [-4.513, 1.441, 15.589], [-4.512, 4.345, 15.591], [-2.227, 5.796, 15.599], [-2.227, 2.894, 15.599], [-6.81, 5.796, 17.576], [-6.81, 2.893, 17.576], [-4.532, 4.345, 17.585], [-2.251, 5.796, 17.589], [-4.533, 1.441, 17.584], [-2.251, 2.893, 17.589], [-9.085, 4.345, 17.571], [-9.084, 1.441, 17.572], [-6.82, 5.797, 19.587], [-6.82, 2.893, 19.587], [-4.544, 4.345, 19.594], [-2.267, 5.797, 19.594], [-4.544, 1.441, 19.594], [-2.266, 2.893, 19.594], [0.015, 4.345, 19.584], [0.015, 1.441, 19.584], [-7.532, 1.441, 20.573], [-7.532, 4.345, 20.573], [-5.255, 5.797, 20.58], [-2.977, 1.441, 20.581], [-5.255, 2.893, 20.58], [-2.977, 4.345, 20.58], [-0.696, 5.797, 20.572], [-0.695, 2.893, 20.572], [-8.243, 2.893, 21.559], [-8.244, 5.797, 21.559], [-5.968, 1.441, 21.566], [-3.688, 2.893, 21.569], [-5.968, 4.345, 21.566], [-3.688, 5.797, 21.569], [-1.406, 1.441, 21.559], [-1.406, 4.345, 21.559], [-5.982, 4.344, 23.577], [-5.982, 1.441, 23.577], [-3.706, 2.893, 23.581], [-1.426, 4.344, 23.564], [-3.707, 5.797, 23.581], [-1.426, 1.441, 23.565], [-8.259, 2.893, 23.568], [-8.259, 5.797, 23.57]]}}], "notes_on_the_results": {"notes": ["the search could add or remove atoms at the chemical potentials given, as if from a reservoir, and the interface energy includes what that gained; had the two crystals been their only source, with pure elements left over, the same cells would give 2.21 J/m², or less if those elements reacted in turn", "the valence edge is the highest level on the k-mesh, without spin–orbit coupling, so the gap and the hole barrier may be a little over this method's converged values"]}, "run_times": ["structure search with the learned potential PET-MAD (208 atoms): 1,015 s on 16 vCPUs (AMD EPYC).", "r²SCAN relaxation (208 atoms): 207 s on 16 vCPUs (AMD EPYC).", "r²SCAN single point (208 atoms): 4,901 s on 16 vCPUs (AMD EPYC)."]}